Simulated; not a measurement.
{"formula": "C4H10O", "space_group": "P1", "property": "band gap", "method": {"name": "HSE06, without phonons or spin–orbit coupling, but for the values that name the coupling", "program": "dft", "known_error": "In our tests on crystals of molecules or rare-gas atoms, HSE06's gap was 2 to 4.6 eV narrower than our G₀W₀'s and 3.8 narrower than one measured band gap, though 0.3 above one edge of absorption."}, "notes": ["HSE06's band edges were sought on its k-mesh, at points where the ground state's bands lie at or near their edges, and where its own levels pointed to a narrower gap. So a place that symmetry doesn't fix is usually taken from those bands, and is only rough.", "Coordinates of k are in the reciprocal axes of the conventional cell."], "caution": "The crystal's structure or ground state is in some doubt; see the notes after the results.", "structure": {"cell": {"a": 5.001, "b": 5.438, "c": 8.696, "alpha": 79.42, "beta": 73.99, "gamma": 78.22}, "sites": [["C", "1a", 0, 0, 0], ["C", "1a", 0.0037, 0.8915, 0.5266], ["C", "1a", 0.2325, 0.2605, 0.3584], ["C", "1a", 0.2644, 0.0186, 0.4765], ["C", "1a", 0.4917, 0.3872, 0.3143], ["C", "1a", 0.4833, 0.4641, 0.7807], ["C", "1a", 0.7307, 0.1032, 0.9463], ["C", "1a", 0.7567, 0.3469, 0.8285], ["H", "1a", -0.0421, 0.842, 0.4213], ["H", "1a", 0.0308, 0.7189, 0.6114], ["H", "1a", 0.0631, 0.1502, 0.0443], ["H", "1a", 0.0456, 0.3927, 0.4097], ["H", "1a", 0.1714, 0.9422, 0.8969], ["H", "1a", 0.1975, 0.2144, 0.2487], ["H", "1a", 0.3116, 0.0617, 0.5836], ["H", "1a", 0.2999, 0.6552, 0.1739], ["H", "1a", 0.3155, 0.5118, 0.8869], ["H", "1a", 0.4478, 0.888, 0.4202], ["H", "1a", 0.4134, 0.3329, 0.7244], ["H", "1a", 0.5097, 0.4591, 0.4207], ["H", "1a", 0.5072, 0.637, 0.695], ["H", "1a", 0.558, 0.1415, 0.0523], ["H", "1a", 0.6809, 0.2477, 0.2784], ["H", "1a", 0.6768, 0.9598, 0.8912], ["H", "1a", 0.8199, 0.4827, 0.8849], ["H", "1a", 0.7979, 0.7271, 0.1384], ["H", "1a", 0.8187, 0.0181, 0.585], ["H", "1a", 0.9259, 0.3091, 0.7207], ["O", "1a", 0.4933, 0.588, 0.183], ["O", "1a", 0.9737, 0.7911, 0.1265]], "relaxed_in": "r²SCAN+rVV10", "starting_structure": "a measured one from the Crystallography Open Database"}, "values": {"band_gap_eV": 7.68, "gap_type": "direct", "valence_top_at": "near k = (0.02, −0.2, 0.35)", "conduction_bottom_at": "near k = (0.02, −0.2, 0.35)", "least_direct_gap_eV": 7.68, "band_gap_with_spin_orbit_eV": 7.68}, "ground_state": {"method": "r²SCAN+rVV10", "program": "dft", "energy_above_hull_meV_per_atom": 75, "band_gap_eV": 6.42, "magnetic_order": "none"}, "notes_on_the_results": {"notes": ["The valence bands are as high at the zone-boundary point k = (0, 0, 0.5), to within 0.01 eV.", "Spin–orbit coupling doesn't change the gap in r²SCAN on this structure, and so is taken not to change HSE06's.", "The remaining notes are on the crystal's structure and ground state.", "Its volume ends 8% smaller than in the measured structure from which it began. The calculation leaves out thermal and zero-point expansion.", "Another structure of this formula, in space group P-1, made of separate C₄H₁₀O molecules whose atoms are bonded differently, lies 18 meV per atom below the crystal."]}, "run_times": {"this_property": ["HSE06 single point with band energies (30 atoms, 32 k-points, bands at 6 k-points): 20 s on 16 vCPUs (AMD EPYC).", "r²SCAN single point, 2 runs (30 atoms): 6 s (48 k-points) and 14 s (192 k-points) on 16 vCPUs (AMD EPYC).", "r²SCAN single point with band energies, 3 runs (30 atoms, 48 k-points): from 8 s (bands at 30 k-points) to 12 s (bands at 187 k-points) on 16 vCPUs (AMD EPYC), summing to 31 s.", "r²SCAN+SOC single point with band energies (30 atoms, 48 k-points, with a search for the band edges over many further k-points): 30 s on 16 vCPUs (AMD EPYC).", "Together these used 27 vCPU-minutes.", "Of these, the runs added for a study of the band edges with spin–orbit coupling (methods run: r²SCAN, r²SCAN+SOC) used 22 vCPU-minutes.", "A calculation may also rest on runs that weren't added for it."]}}